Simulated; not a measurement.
{"capacitor": "A film of polar (Pca2₁) ZrO₂ (111), 6 cation planes thick, at the polar bulk's lattice, between Ru(0001) electrodes, with 1/2 H added for each outermost cation at the top face", "model": "It's a periodic stack at 0 K, which starts as one domain with abrupt, coherent interfaces, though the search may move their outermost anions. One slab of the electrode joins the film's top to the next image's bottom, which shorts the capacitor. The cell's area is 45.7 Å², each plane has 4 of the film's cations, and the electrodes are strained onto it. Unless a change is named, the film starts stoichiometric, with each face ending in a whole plane of O, one for each outermost cation. Its polar axis is at about 55° to its normal. Polarisation is counted from the cubic fluorite's, with every O kept between its two planes of cations.", "method": "Plane-wave PAW DFT in VASP 6.6.1 at 520 eV, with 4 irreducible k-points, Gaussian smearing of 0.15 eV and no spin. For each face the learned potential PET-MAD proposed structures, from a basin-hopping search of the registry and the outermost atoms' places, at one orientation of the electrode. Where it found several low ones, they were ranked by three DFT steps each, in a film of 4 cation planes whose middle was held as in the bulk. The whole stack's atoms and its third cell vector were then relaxed in r²SCAN+rVV10, with PET-MAD proposing the steps. Every other method is a single point on that structure. A barrier is the distance from the Fermi level to the film's band edge, extrapolated to its outermost cations along the straight line of the electrostatic potential at its middle's atoms, whose slope is the field. In a polar (001) fluorite that line is fitted with a tail from each face, which falls to 31% a plane, so its field is the one that the middle would have without the faces' distortions. r²SCAN+rVV10's edges are those of a crystal that repeats the film's middle, on a Γ-centred mesh and without spin–orbit coupling. Each other method's edges are those, moved by its difference from r²SCAN+rVV10 in the bulk. r²SCAN+rVV10, PBEsol, LDA and RPBE, whose gaps are too small, are each self-consistent in the whole stack, as is TASK, whose gap is wider. The values with HSE06's edges keep r²SCAN+rVV10's potential and Fermi level in the stack. The polarisation is the Berry phase of the crystal that repeats the middle, and the displacement field adds the electrons' response to the film's field, by PBEsol's optical permittivity. A layer's offset is null where it lacks a fifth or more of the bulk's anions. A contact is a pair within 1.2 times the sum of its covalent radii, and isn't a bond where anions lie between two metals.", "known_errors": "These ideal interfaces miss our marks against measured ones, which are rough, oxidised and full of defects. Our 52 barriers with HSE06's edges are a mean of 0.6 eV (28%) off, counting three that we couldn't calculate as wholly wrong, and their changes between electrodes 0.47 eV (94%), with 71% of signs right. In GaN the Fermi level always came out too near the valence band, by up to 1.2 eV. In our own tests, HSE06 in the whole stack differed from its edges alone by a mean of 0.15 eV, and by up to 0.7 (25%). An electrode twice as thick moved two stacks' barriers by up to 0.07 eV (3%), and Quantum ESPRESSO matched VASP's PBEsol barriers to a mean of 0.01 eV (under 1%). The barriers' changes on switching also miss our mark. Eight are a mean of 0.7 eV (130%) from measured ones, which is worse than guessing no change. SrRuO₃'s screening length on BaTiO₃ is 2.1 and 3.4 times two measured ones. An electrode twice as thick moved two stacks' changes by 0.05 eV (14 and 10%). The four built-in voltages that we checked against measurements were a mean of 1.3 V (about 190%) off, and two had the wrong sign. These energies have no measured values to be checked against. Faces of nearly the same energy can have very different barriers, and the search can miss a lower one. Between HfO₂, Hf₀.₅Zr₀.₅O₂ and ZrO₂ on one electrode, beyond the usual shift between those films, 30% of the barriers differed by over 0.25 eV (14% of their mean), and the worst by 2.5 eV, which can reverse the change on switching. So such a difference may come from the face that was found, and not from the film or electrode.", "numerical_checks": {"polarised_upwards": "The relaxation took 5 DFT points, and left a largest force of 0.017 eV/Å. A single point with spin ended with no moment over 0.05 µB. A finer k-mesh moves PBEsol's barriers by up to 0.005 eV (0.1% of its gap), and the voltage across the film from 0.081 to 0.079 V (by 2%).", "polarised_downwards": "The relaxation took 5 DFT points, and left a largest force of 0.017 eV/Å. A single point with spin ended with no moment over 0.05 µB. A finer k-mesh moves PBEsol's barriers by up to 0.003 eV (0.1% of its gap), and the voltage across the film from -0.140 to -0.141 V (by 0%)."}, "the_film's_bulk": {"lattice": "stress-free", "atoms_in_its_cell": 12, "that_cell's_r²SCAN+rVV10_edges_A": [5.269, 5.059, 5.081], "angles_deg": [90.0, 90.0, 90.0], "gaps_eV": {"r²SCAN+rVV10": 4.39, "PBEsol": 3.83, "LDA": 3.79, "RPBE": 3.93, "TASK": 5.1, "HSE06": 5.53}, "the_polar_phase's_r²SCAN+rVV10_polarisation_across_the_film_uC_per_cm2": 31.7, "its_PBEsol_optical_permittivity": 5.53}, "the_electrodes": {"crystal": "hcp Ru", "face": "Ru(0001)", "r²SCAN+rVV10_bulk_a_b_c_A": [2.699, 2.699, 4.255], "principal_strains_to_fit_the_film_percent": [3.1, 0.4], "atomic_planes": 6, "atoms_in_its_first_plane": {"Ru": 7}}, "on_switching": {"about": "Each polarity has its own lowest interfaces, so these include any change in their bonding or registry, which a real electrode may not follow. The effective screening length is ε₀ times the barrier's change over the displacement field's, and is negative where that bonding outweighs the imperfect screening.", "the_bottom_electrode": {"electron_barrier_with_the_polarisation_pointing_away_less_towards_it_eV": {"r²SCAN+rVV10": -0.23, "PBEsol": -0.2, "LDA": -0.2, "RPBE": -0.21, "TASK": -0.25, "the_methods_agree_in_sign": "yes", "PBEsol_on_a_finer_k-mesh": -0.19}, "r²SCAN+rVV10_effective_screening_length_A": -0.029}, "the_top_electrode": {"electron_barrier_with_the_polarisation_pointing_away_less_towards_it_eV": {"r²SCAN+rVV10": 0.0, "PBEsol": -0.02, "LDA": -0.03, "RPBE": -0.01, "TASK": 0.03, "the_methods_agree_in_sign": "too close to tell", "PBEsol_on_a_finer_k-mesh": -0.03}, "r²SCAN+rVV10_effective_screening_length_A": 0.0}, "built-in_voltage_as_the_top's_electron_barrier_less_the_bottom's_interpolated_to_no_displacement_field_V": {"r²SCAN+rVV10": -0.02, "PBEsol": -0.03, "LDA": -0.03, "RPBE": -0.02, "TASK": 0.0, "the_methods_agree_in_sign": "too close to tell"}, "mean_of_the_two_electron_barriers_upwards_less_downwards_eV": {"r²SCAN+rVV10": -0.12, "PBEsol": -0.09, "LDA": -0.09, "RPBE": -0.1, "TASK": -0.14, "the_methods_agree_in_sign": "yes"}, "energy_polarised_upwards_less_downwards_J_per_m2": {"r²SCAN+rVV10": -0.18, "PBEsol": -0.17, "LDA": -0.18, "RPBE": -0.16, "the_methods_agree_in_sign": "yes", "PBEsol_on_a_finer_k-mesh": -0.17}, "r²SCAN+rVV10_voltage_on_the_top_electrode_that_would_make_both_equally_stable_to_first_order_V": 0.26}, "what_the_change_does": {"about": "These are against the same capacitor with no change. The changed face was searched afresh, so they include any change in its reconstruction or registry, which can outweigh a small change's own effect. The H comes from H₂ at 0 K, with no zero-point energy or correction of the molecule's binding.", "without_the_change": "It stays polar, with 112% of the bulk's polarisation across its middle.", "polarised_upwards": {"outcome": "It stays polar, with 109% of the bulk's polarisation across its middle.", "shift_of_the_top's_electron_barrier_eV": {"r²SCAN+rVV10": -0.13, "PBEsol": -0.11, "LDA": -0.12, "RPBE": -0.11, "TASK": -0.13, "the_methods_agree_in_sign": "yes"}, "energy_of_the_change_eV_for_each_atom_added": {"r²SCAN+rVV10": -0.59, "PBEsol": -0.58, "LDA": -0.72, "RPBE": -0.3, "the_methods_agree_in_sign": "yes", "PBEsol_on_a_finer_k-mesh": -0.56}}, "polarised_downwards": {"outcome": "It stays polar, with 109% of the bulk's polarisation across its middle.", "shift_of_the_top's_electron_barrier_eV": {"r²SCAN+rVV10": 0.1, "PBEsol": 0.06, "LDA": 0.05, "RPBE": 0.08, "TASK": 0.14, "the_methods_agree_in_sign": "yes"}, "energy_of_the_change_eV_for_each_atom_added": {"r²SCAN+rVV10": -0.33, "PBEsol": -0.34, "LDA": -0.47, "RPBE": -0.08, "the_methods_agree_in_sign": "yes", "PBEsol_on_a_finer_k-mesh": -0.32}}}, "polarised_upwards": {"outcome": "It stays polar, with 109% of the bulk's polarisation across its middle.", "between_the_outermost_cation_planes_A": 14.79, "barriers_at_the_bottom_and_top_eV": {"HSE06's edges on r²SCAN+rVV10's line-up": {"for_electrons": [2.04, 2.14], "for_holes": [3.5, 3.4]}, "r²SCAN+rVV10": {"for_electrons": [1.63, 1.73], "for_holes": [2.77, 2.67]}, "PBEsol": {"for_electrons": [1.38, 1.46], "for_holes": [2.45, 2.37]}, "LDA": {"for_electrons": [1.34, 1.42], "for_holes": [2.46, 2.38]}, "RPBE": {"for_electrons": [1.44, 1.53], "for_holes": [2.5, 2.41]}, "TASK": {"for_electrons": [1.97, 2.08], "for_holes": [3.14, 3.03]}, "PBEsol_on_a_finer_k-mesh": {"for_electrons": [1.39, 1.47], "for_holes": [2.45, 2.37]}}, "upward_field_in_the_film_MV_per_cm": {"r²SCAN+rVV10": 0.7, "PBEsol": 0.5, "LDA": 0.5, "RPBE": 0.6, "TASK": 0.7}, "r²SCAN+rVV10_in_the_middle": {"upward_polarisation_of_its_structure_at_no_field_uC_per_cm2": 34.6, "upward_displacement_field_uC_per_cm2": 34.9, "strain_across_the_film_percent": -0.1}, "r²SCAN+rVV10_cation_planes_from_the_bottom": {"height_A": [0.0, 2.98, 5.94, 8.9, 11.86, 14.79], "cations'_offset_above_their_layer's_anions_A": [0.16, 0.19, 0.18, 0.18, 0.18, 0.22], "that_offset_in_the_bulk_A": [0.17, 0.17, 0.17, 0.17, 0.17, 0.17], "states_at_the_Fermi_level_per_eV_and_cation": [0.087, 0.0047, 0.00026, 0.00019, 0.0041, 0.074], "nearest_phase_of_each_layer": ["polar upwards", "polar upwards", "polar upwards", "polar upwards", "polar upwards", "polar upwards, but distorted"], "cations'_mean_Bader_charge_e": [2.58, 2.68, 2.68, 2.68, 2.68, 2.56]}, "r²SCAN+rVV10_interfaces": {"bottom": {"outermost_cations_to_the_electrode's_first_plane_A": 2.89, "that_plane's_buckling_A": 0.15, "outermost_non-metals'_heights_beyond_those_cations_A": {"O": [0.73, 0.82, 0.84, 0.98]}, "contacts_from_the_film_to_the_electrode": [{"pair": "O–Ru", "per_nm2": 10.9, "shortest_and_mean_A": [1.98, 2.17]}, {"pair": "Zr–Ru", "per_nm2": 32.8, "shortest_and_mean_A": [2.95, 3.44]}], "Bader_charge_of_the_electrode's_nearer_half_e_per_nm2": 1.37, "outermost_non-metals'_mean_Bader_charges_e": {"O": -1.25}, "search": "Of 192 structures relaxed on PET-MAD, no other was distinct and low enough to try in DFT."}, "top": {"outermost_cations_to_the_electrode's_first_plane_A": 2.9, "that_plane's_buckling_A": 0.12, "outermost_non-metals'_heights_beyond_those_cations_A": {"H": [1.3, 1.34], "O": [-0.39, 0.73, 0.79, 0.85]}, "contacts_from_the_film_to_the_electrode": [{"pair": "H–Ru", "per_nm2": 4.4, "shortest_and_mean_A": [1.66, 1.66]}, {"pair": "O–Ru", "per_nm2": 6.6, "shortest_and_mean_A": [2.05, 2.12]}, {"pair": "Zr–Ru", "per_nm2": 28.4, "shortest_and_mean_A": [3.0, 3.41]}], "Bader_charge_of_the_electrode's_nearer_half_e_per_nm2": 0.68, "outermost_non-metals'_mean_Bader_charges_e": {"H": -0.41, "O": -1.28}, "search": "PET-MAD relaxed 192 structures, and DFT tried 4. In J/m² over the chosen one they had 0.00, 0.02, 0.07, 0.09 in r²SCAN+rVV10, roughly, and 0.00, 0.02, 0.06, 0.08 on PET-MAD."}}, "r²SCAN+rVV10_structure": {"formula": "O48Zr24H2Ru42", "cell_A": [[-3.504, 6.256, 0.0], [-7.305, 0.0, 0.0], [-0.868, 0.602, 30.971]], "only_these_atoms_are_printed": "those from 0.7 Å inside the outermost cations' planes to 3.7 Å outside", "atoms_x_y_z_A": "Ru -5.84 2.95 -2.95; Ru -7.89 4.71 -2.94; Ru -6.35 0.36 -2.91; Ru -3.82 1.14 -2.91; Ru -1.18 2.00 -2.88; Ru -3.29 3.84 -2.83; Ru -5.36 5.60 -2.79; O -7.87 4.49 -0.98; O -1.07 1.62 -0.84; O -5.65 1.05 -0.82; O -3.32 4.20 -0.73; O -5.50 5.36 -0.43; Zr -3.54 6.21 -0.10; Zr -5.21 3.19 -0.07; Zr -7.37 6.23 -0.01; Zr -8.99 3.23 0.18; O -3.55 2.00 0.52; O -5.01 5.54 14.26; O -8.67 3.61 14.40; Zr -6.73 4.25 14.60; Zr -3.23 4.31 14.83; Zr -1.05 1.31 14.83; Zr -4.86 1.37 14.92; O -6.53 0.16 15.53; O -2.91 1.75 15.58; O -5.06 3.41 15.65; H -7.47 5.47 16.10; H -7.46 2.66 16.13; Ru -5.88 0.50 17.63; Ru -3.05 1.51 17.65; Ru -5.15 3.33 17.69; Ru -7.24 5.08 17.71; Ru -7.80 2.41 17.73; Ru -4.57 5.96 17.73; Ru -2.55 4.17 17.75"}}, "polarised_downwards": {"outcome": "It stays polar, with 109% of the bulk's polarisation across its middle.", "between_the_outermost_cation_planes_A": 14.8, "barriers_at_the_bottom_and_top_eV": {"HSE06's edges on r²SCAN+rVV10's line-up": {"for_electrons": [2.27, 2.14], "for_holes": [3.23, 3.37]}, "r²SCAN+rVV10": {"for_electrons": [1.86, 1.73], "for_holes": [2.51, 2.64]}, "PBEsol": {"for_electrons": [1.58, 1.44], "for_holes": [2.22, 2.36]}, "LDA": {"for_electrons": [1.54, 1.39], "for_holes": [2.23, 2.38]}, "RPBE": {"for_electrons": [1.65, 1.52], "for_holes": [2.26, 2.39]}, "TASK": {"for_electrons": [2.22, 2.11], "for_holes": [2.86, 2.97]}, "PBEsol_on_a_finer_k-mesh": {"for_electrons": [1.58, 1.44], "for_holes": [2.22, 2.36]}}, "upward_field_in_the_film_MV_per_cm": {"r²SCAN+rVV10": -0.9, "PBEsol": -0.9, "LDA": -1.0, "RPBE": -0.9, "TASK": -0.7}, "r²SCAN+rVV10_in_the_middle": {"upward_polarisation_of_its_structure_at_no_field_uC_per_cm2": -34.4, "upward_displacement_field_uC_per_cm2": -34.8, "strain_across_the_film_percent": 0.0}, "r²SCAN+rVV10_cation_planes_from_the_bottom": {"height_A": [0.0, 2.94, 5.9, 8.86, 11.83, 14.8], "cations'_offset_above_their_layer's_anions_A": [-0.23, -0.18, -0.18, -0.18, -0.19, -0.18], "that_offset_in_the_bulk_A": [-0.17, -0.17, -0.17, -0.17, -0.17, -0.17], "states_at_the_Fermi_level_per_eV_and_cation": [0.1, 0.0051, 0.00027, 6.5e-05, 0.00086, 0.015], "nearest_phase_of_each_layer": ["polar downwards, but distorted", "polar downwards", "polar downwards", "polar downwards", "polar downwards", "polar downwards"], "cations'_mean_Bader_charge_e": [2.52, 2.68, 2.68, 2.68, 2.68, 2.61]}, "r²SCAN+rVV10_interfaces": {"bottom": {"outermost_cations_to_the_electrode's_first_plane_A": 2.8, "that_plane's_buckling_A": 0.15, "outermost_non-metals'_heights_beyond_those_cations_A": {"O": [-0.31, 0.66, 0.74, 0.8]}, "contacts_from_the_film_to_the_electrode": [{"pair": "O–Ru", "per_nm2": 6.6, "shortest_and_mean_A": [2.03, 2.08]}, {"pair": "Zr–Ru", "per_nm2": 30.6, "shortest_and_mean_A": [2.97, 3.36]}], "Bader_charge_of_the_electrode's_nearer_half_e_per_nm2": -0.72, "outermost_non-metals'_mean_Bader_charges_e": {"O": -1.27}, "search": "PET-MAD relaxed 192 structures, and DFT tried 4. In J/m² over the chosen one they had 0.01, 0.00, 0.11, 0.26 in r²SCAN+rVV10, roughly, and -0.00, 0.00, 0.07, 0.27 on PET-MAD."}, "top": {"outermost_cations_to_the_electrode's_first_plane_A": 3.02, "that_plane's_buckling_A": 0.15, "outermost_non-metals'_heights_beyond_those_cations_A": {"H": [1.53, 1.62], "O": [0.73, 0.81, 0.92, 1.08]}, "contacts_from_the_film_to_the_electrode": [{"pair": "H–Ru", "per_nm2": 4.4, "shortest_and_mean_A": [1.62, 1.62]}, {"pair": "O–Ru", "per_nm2": 8.8, "shortest_and_mean_A": [1.99, 2.17]}, {"pair": "Zr–Ru", "per_nm2": 28.4, "shortest_and_mean_A": [3.09, 3.5]}], "Bader_charge_of_the_electrode's_nearer_half_e_per_nm2": 2.38, "outermost_non-metals'_mean_Bader_charges_e": {"H": -0.3, "O": -1.24}, "search": "PET-MAD relaxed 192 structures, and DFT tried 4. In J/m² over the chosen one they had 0.06, 0.01, 0.00, 0.12 in r²SCAN+rVV10, roughly, and -0.02, -0.00, 0.00, 0.00 on PET-MAD."}}, "r²SCAN+rVV10_structure": {"formula": "O48Zr24H2Ru42", "cell_A": [[-3.504, 6.256, 0.0], [-7.305, 0.0, 0.0], [1.604, 1.342, 31.003]], "only_these_atoms_are_printed": "those from 0.7 Å inside the outermost cations' planes to 3.7 Å outside", "atoms_x_y_z_A": "Ru -8.26 2.17 -2.86; Ru -6.16 0.39 -2.83; Ru -5.57 3.01 -2.81; Ru -2.93 3.91 -2.81; Ru -3.50 1.29 -2.79; Ru -7.70 4.85 -2.76; Ru -4.88 5.84 -2.71; O -5.78 2.83 -0.80; O -7.85 4.54 -0.74; O -4.25 6.11 -0.66; Zr -5.91 4.87 -0.08; Zr -9.75 4.92 -0.05; Zr -7.57 1.93 0.02; Zr -4.05 1.95 0.11; O -2.15 2.68 0.31; O -5.78 0.70 0.55; O -7.31 4.24 14.22; Zr -1.84 2.99 14.66; Zr -3.42 0.01 14.79; Zr -5.64 3.08 14.82; Zr -7.26 0.04 14.93; O -5.29 0.89 15.23; O -5.14 5.20 15.53; O -7.48 2.08 15.61; O -9.78 4.58 15.72; O -2.80 1.61 15.88; H -7.55 5.01 16.33; H -4.42 3.01 16.41; Ru -5.56 0.57 17.76; Ru -7.61 2.35 17.76; Ru -4.55 5.83 17.78; Ru -2.42 4.20 17.79; Ru -2.97 1.48 17.86; Ru -7.09 5.03 17.89; Ru -5.00 3.22 17.91"}}, "run_times": ["r²SCAN+rVV10 relaxation of the film's bulk crystal in VASP (12 atoms): 715 s on 32 vCPUs (AMD EPYC).", "r²SCAN+rVV10, PBEsol, LDA, RPBE, TASK band edges of the film's bulk crystal in VASP (12 atoms): 106 s on 32 vCPUs (AMD EPYC).", "HSE06 band edges of the film's bulk crystal in VASP (12 atoms): 2,530 s on 32 vCPUs (AMD EPYC).", "r²SCAN+rVV10 Berry phases and PBEsol optical permittivity of the film's bulk crystal in VASP (12 atoms): 964 s on 32 vCPUs (AMD EPYC).", "r²SCAN+rVV10 relaxation of an electrode's bulk crystal in VASP (2 atoms): 217 s on 16 vCPUs (AMD EPYC).", "r²SCAN+rVV10 relaxation and single points of a molecule in VASP (2 atoms): 117 s on 16 vCPUs (AMD EPYC).", "search for an interface's structure with the learned potential PET-MAD, 4 runs (78 to 80 atoms): 360 to 451 s each on 32 vCPUs (AMD EPYC, Intel Xeon).", "first relaxation of a capacitor with the learned potential PET-MAD, 15 runs (90 to 116 atoms): 11 to 21 s each on 8 vCPUs (AMD EPYC, Intel Xeon).", "r²SCAN+rVV10 relaxation of a capacitor in VASP, with steps from PET-MAD, 15 runs (90 to 116 atoms): 1,417 to 3,311 s each on 32 vCPUs (AMD EPYC, Intel Xeon).", "r²SCAN+rVV10 single point of a capacitor in VASP, with Bader charges by critic2, 3 runs (114 to 116 atoms): 679 to 1,201 s each on 32 vCPUs (AMD EPYC, Intel Xeon).", "PBEsol, LDA, RPBE single points of a capacitor in VASP, 3 runs (114 to 116 atoms): 1,164 to 1,236 s each on 32 vCPUs (AMD EPYC, Intel Xeon).", "PBEsol single point of a capacitor in VASP, 3 runs (114 to 116 atoms): 715 to 924 s each on 32 vCPUs (AMD EPYC, Intel Xeon).", "r²SCAN+rVV10 single point of a capacitor with spin in VASP, 3 runs (114 to 116 atoms): 1,905 to 2,788 s each on 32 vCPUs (AMD EPYC, Intel Xeon).", "TASK single point of a capacitor in VASP, 3 runs (114 to 116 atoms): 957 to 1,450 s each on 32 vCPUs (AMD EPYC).", "r²SCAN+rVV10 band edges and Berry phase of a crystal that repeats the film's middle in VASP, 3 runs (12 atoms): 101 to 120 s each on 32 vCPUs (AMD EPYC)."]}